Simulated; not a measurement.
{"formula": "Ba8As3PCl4", "space_group": "R-3m", "property": "spin–orbit splittings at the band edges", "method": {"name": "r²SCAN with spin–orbit coupling", "program": "dft", "known_error": "In our tests on 11 semiconductors with no atom heavier than tellurium, r²SCAN's split-off energies were typically 5% under the measured ones (in Carrier and Wei, arXiv:cond-mat/0403409), while its gaps are usually too narrow, and its spin splittings have had only one test against measurement (Sakano et al., arXiv:1205.3005)."}, "notes": ["The bands, and so the gap, were made self-consistent with spin–orbit coupling, with no atom moved.", "The crystal has an inversion, which with time reversal keeps every level twofold, so no band's spins are split.", "The remaining notes are on the crystal's structure and ground state.", "The gap in r²SCAN+rVV10 is typically 20 to 30% too narrow, by our tests."], "values": {"r²SCAN_gap_without_the_coupling_eV": 1.32, "r²SCAN_gap_with_the_coupling_eV": 1.28, "valence_top_at": "Γ", "conduction_bottom_at": "Γ", "valence_spin_splitting_meV": 0, "valence_spin_splitting_coefficient_α_eV_Å": 0, "conduction_spin_splitting_meV": 0, "conduction_spin_splitting_coefficient_α_eV_Å": 0}, "structure": {"cell": {"a": 9.414, "c": 22.278}, "sites": [["Ba", "6c", 0, 0, 0.2439], ["Ba", "18h", 0.1651, 0.8349, 0.5767], ["As", "9d", 0.5, 0, 0.5], ["P", "3b", 0, 0, 0.5], ["Cl", "3a", 0, 0, 0], ["Cl", "9e", 0.5, 0, 0]], "relaxed_in": "r²SCAN+rVV10", "starting_structure": "a calculated one from the Alexandria database"}, "ground_state": {"method": "r²SCAN+rVV10", "program": "dft", "energy_above_hull_meV_per_atom": 1, "magnetic_order": "none"}, "notes_on_the_results": {"notes": ["Without the coupling, the conduction edge at Γ has three levels within 2.2 meV. With it, the second pair of levels there lies 2.2 meV higher than the first, and the third 2.4 meV higher. The closest fit to one threefold level has a split-off energy of under 1 meV. That doesn't count as a value, since unrelated levels can fit so small an energy by chance.", "Without the coupling, the valence edge isn't a threefold level that lies clear of the other bands, so it gets no split-off energy."]}, "run_times": {"this_property": ["r²SCAN single point, 2 runs (16 atoms): 15 s (16 k-points) and 34 s (4×4×4 k-mesh) on 4 vCPUs (Intel Xeon).", "r²SCAN single point with band energies (16 atoms, 16 k-points, bands at 30 k-points): 15 s on 16 vCPUs (Intel Xeon).", "r²SCAN single point with band energies (16 atoms, 16 k-points, bands at 10 k-points): 23 s on 4 vCPUs (Intel Xeon).", "r²SCAN+SOC single point with band energies (16 atoms, 16 k-points, with a search for the band edges over many further k-points): 21 s on 16 vCPUs (Intel Xeon).", "Together these used 14 vCPU-minutes."]}}